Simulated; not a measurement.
{"formula": "InSb3S6", "space_group": "P2_1/m", "property": "surface energy and band edges", "of": {"face": "(0 0 1)", "termination": "S, with Sb at 0.17 Å and S at 0.26 Å beneath it as cut"}, "method": {"name": "r²SCAN+rVV10 on a slab, with HSE06 for the band edges that are marked so", "program": "dft", "known_error": "In our tests on ten faces, ionisation energies were on average 0.4 eV off in HSE06 and 0.8 in r²SCAN, and up to 1.1 and 1.7 too low (MgO), and seven faces' affinities 0.3 and 0.4 eV off on average, and up to 0.9 and 1.2; the surface energy is untested."}, "notes": ["Layers, chains or molecules can stay where the learned potential left them, with forces under the limit, so the outer atoms' moves are unsure.", "The cut breaks no bond between nearest neighbours.", "The slab is bare and stoichiometric. A learned potential (PET-OMat) chose its cut and starting positions, from which r²SCAN+rVV10 relaxed it, with its middle held. A reconstruction may have been missed.", "The values leave out spin–orbit coupling.", "The remaining notes are on the crystal's structure and ground state.", "The gap in r²SCAN+rVV10 is typically 20 to 30% too narrow, by our tests."], "values": {"surface_energy_J_per_m2": 0.17, "ionisation_energy_eV": 5.81, "electron_affinity_eV": 4.51, "ionisation_energy_hse06_eV": 6.04, "electron_affinity_hse06_eV": 4.29, "gap_at_face_eV": 1.3, "tensile_surface_stress_averaged_over_directions_N_per_m": -0.1, "outer_atoms_move_out_from_slab_middle_A": {"S": -0.03}}, "structure": {"cell": {"a": 12.281, "b": 3.746, "c": 12.401, "beta": 104.09}, "sites": [["In", "2e", 0.055, 0.25, 0.2737], ["Sb", "2e", 0.2428, 0.25, 0.5917], ["Sb", "2e", 0.5589, 0.25, 0.1437], ["Sb", "2e", 0.8386, 0.25, 0.9449], ["S", "2e", 0.0228, 0.25, 0.8869], ["S", "2e", 0.2344, 0.25, 0.1989], ["S", "2e", 0.2786, 0.25, 0.8033], ["S", "2e", 0.5981, 0.25, 0.9575], ["S", "2e", 0.6254, 0.25, 0.4225], ["S", "2e", 0.9477, 0.25, 0.5994]], "relaxed_in": "r²SCAN+rVV10", "starting_structure": "a calculated one from the Alexandria database", "slab": {"atoms": 40, "thickness_A": 24.1, "surface_cell": {"a": 3.75, "b": 12.28, "gamma": 90.0}}}, "ground_state": {"method": "r²SCAN+rVV10", "program": "dft", "energy_above_hull_meV_per_atom": 104, "magnetic_order": "none"}, "run_times": {"this_property": ["The learned potential PET-OMat, first guess at the structure, which DFT may not use (20 atoms): 10 s on 4 vCPUs (AMD EPYC).", "The learned potential PET-OMat, screening and relaxations of candidate slabs, 3 runs (at most 128 atoms): from 63 s (1 face) to 13 min (14 faces) on 16 vCPUs (AMD EPYC), summing to 16 min.", "r²SCAN+rVV10 relaxation in a fixed cell, 6 runs (10 k-points, cell with vacuum): from 17 s (20 atoms, 8 steps) to 2.6 min (60 atoms, 12 steps) on 16 vCPUs, summing to 5.8 min.", "r²SCAN+rVV10 single point, 5 runs (20 atoms): from 15 s (4 k-points, cell with vacuum) to 31 s (12 k-points, cell with vacuum) on 4 vCPUs (AMD EPYC), summing to 1.8 min.", "r²SCAN+rVV10 single point, 9 runs: from 5 s (20 atoms, 36 k-points) to 48 s (60 atoms, 12 k-points, cell with vacuum) on 16 vCPUs (AMD EPYC), summing to 3.6 min.", "r²SCAN+rVV10 single point with band energies, 4 runs: from 7 s (20 atoms, 36 k-points, bands at 1 k-point) to 1.7 min (60 atoms, 12 k-points, bands at 21 k-points, cell with vacuum) on 16 vCPUs (AMD EPYC), summing to 3.2 min.", "r²SCAN+rVV10 single point with band energies (20 atoms, 18 k-points, bands at 1 k-point): 16 s on 4 vCPUs (AMD EPYC).", "HSE06 single point with band energies (20 atoms, 36 k-points, bands at 4 k-points): 41 s on 32 vCPUs (AMD EPYC).", "HSE06 single point, 3 runs (4 k-points, cell with vacuum): from 23 s (20 atoms) to 88 s (40 atoms) on 16 vCPUs (AMD EPYC), summing to 2.4 min.", "Together these used 8.8 vCPU-hours.", "These runs were for 3 cuts of its faces together."]}}